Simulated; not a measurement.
{"formula": "Sb2Se3", "space_group": "Pnma", "property": "point defect", "of": {"defect": "Sn on Sb's site", "site": ["Sb", "4c", 0.3552, 0.25, 0.9615]}, "method": {"name": "r²SCAN+rVV10 supercell at one k-point, searched from several starting structures in PBEsol, corrected for its size, and set against HSE06's band edges, with the energies of the states that are stable or nearly so from a larger supercell of 120 atoms", "program": "VASP 6.6.1, with our DFT code for the band edges and the permittivity, and pydefect 0.10.1 for the correction", "known_error": "Twenty donors' levels were 0.15 eV from measured ones on average, but the seven deeper than 0.1 eV were 0.4 off and the worst 1.4; formation energies were 0.5 eV off for Schottky and Frenkel pairs, nearly all in halides, and a like calculation of neutral oxygen vacancies was 0.8 eV off; those tests had no larger supercell."}, "notes": ["Only the nearest neighbours are listed, so longer bonds may be left out. An element's sites are numbered in the order in which the structure lists them.", "The remaining notes are on the crystal's structure and ground state.", "Without spin–orbit coupling, a narrow gap in r²SCAN+rVV10 of a compound of Sb, Te, Hg or Tl can be too wide as well as too narrow."], "values": {"host_band_gap_eV": 1.41, "stable_charges": [1, -1], "further_charges_may_be_stable": true, "transition_levels": [{"charges": "+1/-1", "above_valence_band_eV": 0.46, "below_conduction_band_eV": 0.95}], "formation_energy_with_fermi_level_at_valence_band_top_eV": {"+1": 0.04, "0": 0.56, "-1": 0.95}, "formation_energy_with_fermi_level_in_mid_gap_eV": 0.25, "growth_for_these_energies": {"favours_the_defect": "most", "chemical_potentials_from_elements_at_0_K_eV": {"Sn": -0.58, "Sb": -0.16}, "in_equilibrium_with": ["solid SnSe₂ from the Materials Project", "solid SnSe from the Materials Project"]}, "capture_of_a_carrier": {"charge_before": 0, "captures": "electron", "zero_phonon_line_eV": 1.02, "relaxation_energy_eV": 0.34, "mean_phonon_energy_meV": 15, "huang_rhys_factor": 22.2, "classical_barrier_to_nonradiative_capture_eV": 0.34, "emission_peak_if_radiative_eV": 0.68, "emission_width_at_300_K_eV": 0.32}}, "structure": {"cell": {"a": 12.011, "b": 3.989, "c": 11.603}, "sites": [["Sb", "4c", 0.0302, 0.25, 0.1709], ["Sb", "4c", 0.3552, 0.25, 0.9615], ["Se", "4c", 0.0531, 0.25, 0.6287], ["Se", "4c", 0.2104, 0.25, 0.306], ["Se", "4c", 0.3721, 0.25, 0.5542]], "relaxed_in": "r²SCAN+rVV10", "starting_structure": "a measured one from the Crystallography Open Database"}, "ground_state": {"method": "r²SCAN+rVV10", "program": "our DFT code", "energy_above_hull_meV_per_atom": 0, "magnetic_order": "none"}, "notes_on_the_results": {"notes": ["Charges from +1 to −1 were calculated, in a supercell of 60 atoms whose images lie 11.6 Å apart. There, at one mean-value k-point, away from Γ, VASP relaxed 33 defect structures with PBEsol, and then, with r²SCAN+rVV10, the best at each charge that the defect held. A relaxation stops, often at its first step in the second functional, once it is predicted to gain under 4 meV more in the first or 8 meV in the second, and that gain is counted. One that runs out of steps may have up to 50 meV left. The size correction (after Kumagai and Oba) uses a static permittivity of 13 to 111 by axis. Each of two sites of Sb had its own search through the charges. The numbers here are for the site Sb2, on which the defect costs least in r²SCAN+rVV10, to within 0.05 eV, at a charge of +1.", "Aligned by the mean electrostatic potential, HSE06's valence-band top lies 0.17 eV below r²SCAN+rVV10's, and its conduction-band bottom 0.15 eV above r²SCAN+rVV10's, whose gap is 1.08 eV with the supercell's settings. These values leave out spin–orbit coupling, which narrows the ground state's gap by 0.08 eV. Unless it is said below, a deep level stays put while those edges move, so its depth changes by that edge's shift.", "With r²SCAN+rVV10, VASP also relaxed the states that are stable or nearly so in a larger supercell, of 120 atoms whose images lie 16.7 Å apart, and corrected them likewise. That changed their energies by −0.03 eV at +1, 0.00 eV at 0 and +0.01 eV at −1. The results include those changes, while the structures, the relaxation that follows a capture and any other state's energy are the first cell's. Counting from the valence-band top, the first cell alone gave (+1/−1) at 0.44 eV.", "The level (+1/−1) takes more than one electron at once, but there the charge 0 lies 0.07 eV higher, so near that a negative U isn't shown.", "At a charge of −1, it has 5 Se at 2.74 to 3.05 Å, where Sb had 5 Se at 2.60 to 2.99 Å. At a charge of +1, it has 5 Se at 2.54 to 2.78 Å, where Sb had 5 Se at 2.60 to 2.99 Å, and lies 0.5 Å off the site.", "At a charge of 0 the defect can capture an electron from the conduction-band bottom, which frees 1.02 eV. The atoms then move, by 5.8 amu^½ Å in mass-weighted distance, and give 0.34 eV to phonons, so the emission peaks at 0.68 eV. Of that relaxation, 0.09 eV is the correction for the cell's size, mostly for the ions' polarisation beyond it. The motion and its forces are only those within the cell. By the forces that set off that motion, the phonons' mean energy is 15 meV, and so the Huang–Rhys factor is 22. That makes the band 0.17 eV wide at half its height in the cold, and 0.32 eV at 300 K. The two states' parabolas cross 0.34 eV up, which is the classical barrier to capture without light. Any error in HSE06's gap passes into these energies. This capture is at the level (0/−1), 0.39 eV above the valence-band top and 1.02 eV below the conduction-band bottom. That isn't among the levels above, since the state at a charge of 0 misses being stable by 0.07 eV where it comes nearest. In that state, with one unpaired electron and 52% of the atoms' spin on one Sn and two Se, it has 5 Se at 2.64 to 2.95 Å, where Sb had 5 Se at 2.60 to 2.99 Å. Stiff modes rule the phonons' mean energy, so the Huang–Rhys factor is a lower bound. In our tests in GaN, this method's emission peaks were 0.15 to 0.9 eV too low.", "The levels on the other site are only for information, and are from r²SCAN+rVV10's energies in the first supercell, counted from HSE06's valence-band top. On Sb1 it costs 0.06 eV less in mid-gap, and has (+1/−1) at 0.32 eV.", "With the Fermi level less than 0.46 eV below the conduction-band bottom its energy is below zero, so it would form until it had pushed the Fermi level back."]}, "run_times": {"this_property": ["Our DFT code, r²SCAN single point (20 atoms, 20 k-points): 16 s on 4 vCPUs (AMD EPYC).", "Our DFT code, r²SCAN single point (20 atoms, 84 k-points): 13 s on 16 vCPUs (AMD EPYC).", "Our DFT code, r²SCAN single point with band energies, 3 runs (20 atoms, 20 k-points): from 10 s (bands at 41 k-points) to 18 s (bands at 59 k-points) on 16 vCPUs (AMD EPYC), summing to 44 s.", "Our DFT code, r²SCAN single point with band energies (20 atoms, 32 k-points, bands at 4 k-points): 24 s on 4 vCPUs (AMD EPYC).", "Our DFT code, HSE06 single point with band energies (20 atoms, 32 k-points, bands at 4 k-points): 4.3 min on 32 vCPUs (AMD EPYC).", "Our DFT code, r²SCAN DFPT Γ-point phonons, permittivity and Born charges with their ground state (20 atoms, 40 k-points, 240-point k-mesh for the density and further k-points of its own for the field's response): 8.1 min on 16 vCPUs (AMD EPYC).", "Our DFT code, r²SCAN DFPT Γ-point phonons with their ground state (20 atoms, 162 k-points): 3.9 min on 16 vCPUs (AMD EPYC).", "pydefect, finite-size charge corrections, 34 runs: 2 to 4 s each on 4 vCPUs (AMD EPYC), summing to 93 s.", "Its runs, timed or not, include those on the perfect crystal, and any on an element, but not those behind its hull of competing phases."]}}